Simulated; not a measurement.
{"formula": "Ba2ZnSb2", "space_group": "Ibam", "property": "point defect", "of": {"defect": "interstitial Sb"}, "method": {"name": "HSE06 supercell at one k-point, with the atoms held where r²SCAN+rVV10 left them after a search in PBEsol, and corrected for its size", "program": "VASP 6.6.1, with our DFT code for the band gap and the permittivities, and pydefect 0.10.1 for the correction", "known_error": "This sort of defect wasn't checked systematically, but donors' levels deeper than 0.1 eV were 0.3 eV from measured ones on average, and anion vacancies' 0.5 eV."}, "notes": ["Charges from +1 to −3 were calculated, in a supercell of 50 atoms whose images lie 13.1 Å apart. There, at one mean-value k-point, away from Γ, VASP relaxed 15 defect structures with PBEsol, and then, with r²SCAN+rVV10, the best at each charge that the defect held. A relaxation stops, often at its first step in the second functional, once it is predicted to gain under 4 meV more in the first or 8 meV in the second, and that gain is counted. One that runs out of steps may have up to 50 meV left. The size correction (after Kumagai and Oba) uses a static permittivity of 16 to 23 by axis.", "Only its likeliest places were calculated, so a lower one may have been missed. Only the nearest neighbours are listed, so longer bonds may be left out.", "The remaining notes are on the crystal's structure and ground state.", "Without spin–orbit coupling, a narrow gap in r²SCAN+rVV10 of a compound of Sb, Te, Hg or Tl can be too wide as well as too narrow.", "With spin–orbit coupling a gap in r²SCAN+rVV10 is usually too narrow, so it needn't be nearer the real one than the gap without."], "caution": "Some of these results are doubtful; see the notes after them.", "values": {"host_band_gap_eV": 0.8, "stable_charges": null, "transition_levels": [{"charges": "+1/-1", "above_valence_band_eV": null, "below_conduction_band_eV": null}]}, "structure": {"cell": {"a": 7.197, "b": 14.161, "c": 6.966}, "sites": [["Ba", "8j", 0.2038, 0.3632, 0], ["Zn", "4a", 0, 0, 0.25], ["Sb", "8j", 0.2054, 0.1104, 0]], "relaxed_in": "r²SCAN+rVV10", "starting_structure": "a measured one from the Crystallography Open Database"}, "ground_state": {"method": "r²SCAN+rVV10", "program": "our DFT code", "energy_above_hull_meV_per_atom": 0, "magnetic_order": "none"}, "notes_on_the_results": {"notes": ["VASP then ran HSE06 on two of the defect's structures and on the perfect cell, with the atoms held. Those are the states that were stable in r²SCAN or might become so, and the hybrid hasn't tested any other charge. The valence-band top is the perfect cell's highest level, moved by r²SCAN's step from its k-point to the true top, and the gap of 0.8 eV is HSE06's by our DFT code. These values leave out spin–orbit coupling, which narrows the ground state's gap by 0.20 eV.", "As the Fermi level rises through the gap, the defect's charge seems to go from +1 to −1. (+1/−1) isn't settled: at a charge of 0, its electron might trap itself in so polar a crystal, and no distortion that would trap it was calculated. Whatever that state's energy, the charges +1 and −1 cross 0.50 eV above the valence-band top and 0.30 eV below the conduction-band bottom, so the donor level is at least that deep. The charge of −1 may not be stable at all, since the state at a charge of 0 may lie lower.", "Counting from the valence-band top, the study from r²SCAN+rVV10's energies, in the same gap, has (+1/−1) unsettled at 0.42 eV. Not all of that study's levels are settled.", "At a charge of −1, it has 1 Zn at 2.55 Å, 2 Sb at 2.97 to 3.00 Å and 4 Ba at 3.17 to 3.47 Å. At a charge of +1, it has 2 Sb at 2.80 Å, 1 Zn at 2.98 Å and 4 Ba at 3.26 to 3.34 Å."]}, "run_times": {"this_property": ["Our DFT code, r²SCAN single point, 2 runs (10 atoms): 12 s (32 k-points) and 15 s (128 k-points) on 4 vCPUs (AMD EPYC).", "Our DFT code, r²SCAN single point with band energies (10 atoms, 72 k-points, bands at 80 k-points): 10 s on 16 vCPUs (AMD EPYC).", "Our DFT code, r²SCAN single point with band energies, 2 runs (10 atoms): 9 s (48 k-points, bands at 4 k-points) and 18 s (72 k-points, bands at 22 k-points) on 4 vCPUs.", "Our DFT code, HSE06 single point with band energies (10 atoms, 48 k-points, bands at 2 k-points): 3.6 min on 16 vCPUs (AMD EPYC).", "Our DFT code, r²SCAN DFPT Γ-point phonons, permittivity and Born charges with their ground state (10 atoms, 128 k-points, further k-points of its own for the field's response): 8.3 min on 4 vCPUs (Intel Xeon 6975P-C).", "pydefect, finite-size charge corrections, 20 runs: 2 to 3 s each on 4 vCPUs, summing to 45 s.", "Its runs, timed or not, include those on the perfect crystal, and the semilocal search for the defect's structures."]}}